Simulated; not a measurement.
{"formula": "La2Ti2SiO9", "space_group": "C2/m", "property": "point defect", "of": {"defect": "Mg on La's site", "site": ["La", "4i", 0.1057, 0, 0.6947]}, "method": {"name": "DD-RSH-CAM supercell at one k-point, with the atoms held where r²SCAN left them after a search in PBEsol, and corrected for its size", "program": "VASP 6.6.1, with our DFT code for the band gap and the permittivities, and pydefect 0.10.1 for the correction", "known_error": "Four deep acceptors' levels were 0.4 to 1.2 eV deeper than measured."}, "notes": ["Charges from +1 to −1 were calculated, in a supercell of 84 atoms whose images lie 9.6 Å apart. There, at one mean-value k-point, away from Γ, VASP relaxed eleven defect structures with PBEsol, and then, with r²SCAN, the best at each charge that the defect held. A relaxation stops, often at its first step in the second functional, once it is predicted to gain under 4 meV more in the first or 8 meV in the second, and that gain is counted. One that runs out of steps may have up to 50 meV left. The size correction (after Kumagai and Oba) uses a static permittivity of 26 to 40 by axis. Of two sites it is on the one that is lowest at a charge of −1, by 0.21 eV in PBEsol. Its other charges were started only there, and on another site its levels may differ.", "VASP then ran DD-RSH-CAM on four of the defect's structures and on the perfect cell, with the atoms held. Those are the states that were stable in r²SCAN or might become so, and the hybrid hasn't tested any other charge. The valence-band top is the perfect cell's highest level, moved by r²SCAN's step from its k-point to the true top, and the gap of 5.5 eV is DD-RSH-CAM's by our DFT code. DD-RSH-CAM's share of exact exchange falls from 100% at short range to 22% at long range, which is the inverse of the crystal's electronic permittivity, and is half way between at 0.3 Å. Where a band edge is made of d levels whose shell isn't full, DD-RSH-CAM's gap can be far too wide: by 1 to 3 eV in the monoxides from MnO to NiO (Liu et al., 2020, J. Phys.: Condens. Matter 32, 015502). In our tests it is 0.7 eV too wide in TiO₂, whose shell is empty, and in LiCoO₂, whose cobalt has no moment, it is 6.5 eV where HSE06 gives 4.2.", "This Mg has no valence electron left to give once the defect's charge is −1, so at +1 the further holes are on the host's atoms. Only the nearest neighbours are listed, so longer bonds may be left out.", "The remaining notes are on the crystal's structure and ground state.", "In a wide-gap oxide of Ti, V, Nb, Ta, Mo or W, the gap in r²SCAN is typically 0 to 15% below the measured edge of absorption, by our tests."], "caution": "Some of these results are doubtful; see the notes after them.", "structure": {"cell": {"a": 17.025, "b": 5.744, "c": 7.66, "beta": 111.09}, "sites": [["La", "4i", 0.1057, 0, 0.6947], ["La", "4i", 0.2114, 0, 0.3042], ["Ti", "4g", 0, 0.2412, 0], ["Ti", "4i", 0.4187, 0, 0.5523], ["Si", "4i", 0.3382, 0, 0.0208], ["O", "4h", 0, 0.2783, 0.5], ["O", "4i", 0.0242, 0, 0.1779], ["O", "4i", 0.2451, 0, 0.8695], ["O", "4i", 0.3463, 0, 0.2368], ["O", "4i", 0.4726, 0, 0.814], ["O", "8j", 0.1169, 0.2576, 0.0126], ["O", "8j", 0.1605, 0.2604, 0.4819]], "relaxed_in": "r²SCAN", "starting_structure": "a measured one from the Crystallography Open Database"}, "values": {"host_band_gap_eV": 5.54, "stable_charges": [1, 0, -1], "further_charges_may_be_stable": true, "transition_levels": [{"charges": "+1/0", "above_valence_band_eV": 1.23, "below_conduction_band_eV": 4.31}, {"charges": "0/-1", "above_valence_band_eV": 1.65, "below_conduction_band_eV": 3.89}]}, "ground_state": {"method": "r²SCAN", "program": "our DFT code", "energy_above_hull_meV_per_atom": 0, "magnetic_order": "none"}, "notes_on_the_results": {"notes": ["As the Fermi level rises through the gap, the defect's charge goes from +1 to 0, then −1. (+1/0) lies 1.23 eV above the valence-band top and 4.31 eV below the conduction-band bottom. (0/−1) lies 1.65 eV above the valence-band top and 3.89 eV below the conduction-band bottom.", "Counting from the valence-band top, the study from r²SCAN's energies, in HSE06's gap of 4.3 eV, has (0/−1) at 1.18 eV. That puts (0/−1) 3.08 eV below HSE06's conduction-band bottom. That study's energy at a charge of 0 isn't plain r²SCAN's, whose self-interaction tends to spread a carrier. The trapped hole's energy is taken from its orbital, as calculated in the same structure without that carrier.", "At a charge of −1, it has 5 O at 1.99 to 2.45 Å, where La had 6 O at 2.27 to 2.72 Å (of which 1 O is now 3.50 Å away), and lies 0.8 Å off the site. At a charge of 0, with one unpaired electron and 77% of the atoms' spin on one O, it has 5 O at 2.07 to 2.21 Å, where La had 6 O at 2.27 to 2.72 Å (of which 1 O is now 3.40 Å away), and lies 0.9 Å off the site. At a charge of +1, it has 5 O at 2.01 to 2.18 Å, where La had 6 O at 2.27 to 2.72 Å (of which 2 O are now 3.62 to 4.03 Å away), and lies 1.5 Å off the site, and one O atom has moved 1.2 Å away from the defect's site, and two O have formed a bond of 1.53 Å.", "At a charge of 0, DD-RSH-CAM leaves a force of 1.6 eV/Å, net of any in the perfect cell, on an atom, so that state might gain up to some tenths of an eV by relaxing. With self-interaction taken out, the study in r²SCAN traps a hole 1.18 eV from the valence-band top, at a charge of 0. Methods can differ by half an eV or more on such a carrier, even on one structure.", "No starting structure put a second hole into the first one's distortion, so a state with two may lie lower than any here, which would deepen its level or add one.", "In the study in r²SCAN, the last hole at a charge of +1 is bound hardly more deeply, if at all, than one that traps itself in the perfect crystal, which gains 0.75 eV with its self-interaction avoided. So it may belong or pass to the host, and that charge may not be stable."]}, "run_times": {"this_property": ["Our DFT code, r²SCAN DFPT permittivity and Born charges with their ground state (28 atoms, 36 k-points, further k-points of its own for the field's response): 30 s on 16 vCPUs (AMD EPYC).", "Our DFT code, RPA@r²SCAN dielectric matrix at one q-point with its ground state (28 atoms, 3 k-points, 1,458 empty bands, 150 eV screening cutoff): 51 s on 16 vCPUs (AMD EPYC).", "Our DFT code, DD-RSH-CAM single point (28 atoms, 16 k-points): 93 s on 16 vCPUs (AMD EPYC).", "Our DFT code, DD-RSH-CAM's screened stand-in single point with band energies (28 atoms, 16 k-points, bands at 2 k-points): 2.3 min on 16 vCPUs (AMD EPYC).", "Our DFT code, r²SCAN single point (28 atoms, 36 k-points): 7 s on 16 vCPUs (AMD EPYC).", "Our DFT code, HSE06 single point with band energies (28 atoms, 16 k-points, bands at 2 k-points): 2.2 min on 16 vCPUs (AMD EPYC).", "Our DFT code, r²SCAN single point with band energies (28 atoms, 60 k-points, bands at 4 k-points): 20 s on 4 vCPUs (AMD EPYC 9R45).", "Our DFT code, r²SCAN DFPT Γ-point phonons, permittivity and Born charges with their ground state (28 atoms, 36 k-points, further k-points of its own for the field's response): 93 s on 16 vCPUs (AMD EPYC).", "pydefect, finite-size charge corrections, 22 runs: 2 to 4 s each on 4 vCPUs, summing to 55 s.", "Its runs, timed or not, include those on the perfect crystal, and the semilocal search for the defect's structures."]}}